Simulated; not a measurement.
{"property": "capture of carriers at a defect's level", "host": "polar orthorhombic HfO₂", "formula": "HfO2", "space_group": "Pca2_1", "defect": "Ti on a site of Hf", "symbol": "Ti_Hf", "level": "(0/-1)", "series": ["Capture at the levels of Ti_Hf in polar orthorhombic HfO₂", "Capture at the (0/-1) level of Ti_Hf in polar orthorhombic HfO₂, alone and with a neighbouring defect", "Capture at the (0/-1) level of defects on a site of Hf in polar orthorhombic HfO₂", "Capture at the (0/-1) level of Ti on a cation's site, in several hosts"], "method": "Every value is calculated by DFT, and not measured, in our plane-wave PAW DFT code. Each is under its method's name: the screened hybrid HSE06; DD-r²SCAN, which is r²SCAN with a share of 1/ε∞ = 0.212 of unscreened exact exchange; the middle-range hybrid HISS; or plain r²SCAN, whose gap is too narrow. The cell has 144 sites, on r²SCAN's lattice, with one mean-value k-point and smooth cutoffs centred on 510 eV (HSE06 and HISS) and 540 eV (DD-r²SCAN and r²SCAN). Each charge's start came from a search of many sites, shapes and spins in r²SCAN and HSE06, on an earlier build. HSE06 relaxed those starts. To find two states that a downhill path joins, one charge's structure is then given the other charge and relaxed. Each method relaxed both states at those spins, and followed each along the line through the minima, with closed shells kept unpolarised. Lower electronic states were searched for at both minima's structures, and not at the other points. The points take a looser SCF tolerance than the default, which moved a test's energy by under 0.2 meV. Where the carrier leaves its orbital on the defect, the difference of the two curves is extended as a straight line. Levels have Kumagai and Oba's correction (Phys. Rev. B 89, 195205), and count from that method's own band edges. The ions beyond the cell are added, as a second vibration that a point charge displaces, to the relaxation energies, Huang–Rhys factors, light, barriers and cross-sections. Cross-sections follow Alkauskas, Yan and Van de Walle (Phys. Rev. B 90, 075202), on each method's anharmonic curves. All take HSE06's electron–phonon coupling with the bands within 26 meV of the edge, uncorrected for the cell's charge, and a point charge's Sommerfeld factor at HSE06's harmonic mean mass. That analysis is by our own code. There is no spin–orbit coupling, dispersion term, vibrational entropy or narrowing of the gap by vibrations.", "lab_check": {"result": "This kind missed most of the marks that were set before it was compared with measurements. Only its levels passed. The figures are HSE06's, mostly for Si, Ge and GaN, and no gate oxide or silicon nitride was checked.", "levels": "Passed in HSE06 and DD-r²SCAN, and missed in the other two. 55 of 57 were found, and missed by 0.13 eV on average (10% of the gap), and by up to 0.67. DD-r²SCAN's missed by 0.13, HISS's by 0.18 and r²SCAN's by 0.28. Differences within a host missed by 0.14 eV, which is 90% of their mean size, though those over 0.2 eV had the right sign in 93% of pairs. The only three in oxides (Ga₂O₃ and ZnO) were all about 0.4 eV too shallow (34 to 71% of their depth). HSE06's gaps of GaN and AlN are 8% too narrow, and the other hybrids' 5 to 16% too wide. Oxides' gaps may be further off.", "relaxation_energies": "Missed. 20 were too large by 0.17 eV on average (53% of the measured mean), as an offset and not a factor, and the other hybrids' were larger still. In GaN about 0.07 eV of that comes from how the measured ones are defined. Changes within a host were good to 28%, and those over 0.1 eV had the right sign in 96% of pairs. Ten phonon energies were 37% too low, largely as they leave out the ions beyond the cell.", "light": "Missed. All 16 energies were too low, by 0.45 eV on average (17%; DD-r²SCAN's missed by 12% and HISS's by 11%) and by up to 1.3 in ZnO, though changes over 0.2 eV within a host all had the right sign. Ten widths in GaN were within 11% on average, but their order was unreliable.", "cross_sections": "Missed badly. 30 of 44 got a value. The 16 that release under three times their relaxation energy were off by a median factor of 10, and by up to 10⁵. The other 14 were off by a median factor of about 6,000, and by up to 10¹⁰ or more, nearly all too low, as were all 7 at attractive centres.", "barriers": "Missed. The cross-sections' own had a value for only 11, which missed by 0.02 eV on average, or as much as their size. Of the 16 classical barriers on the curves, 8 were under 0.1 eV, and the rest were 0.12 to 2.3 eV. So a high barrier or a small cross-section here doesn't show that the real capture is slow."}, "known_error": "A random sample, of 69 levels of 25 defects, was repeated in HSE06 in a cell about twice as large, at one k-point. In gaps over 2 eV the levels moved by 0.3% of the gap on average, the relaxation energies by 1.5% of their mean and the barriers by 5% of theirs. In narrower gaps those were 1.3%, 7% and 27%, the last mostly in a few cases. Cross-sections typically moved under twofold, but at worst by over 10⁵ (in Ge). By the later, fuller set of those repeats, about one in nine distances between the minima, and one in seven Huang–Rhys factors, moved by 10% or more. Searching 26 crossings in all coordinates changed their barriers by about 20% of their mean, and lowered 5 by over 0.1 eV. In a small cell, VASP's HSE06 repeated 172 sums of the two relaxation energies to 0.3% of their mean in the wider gaps, and to 0.5% in the narrower. In one more it ended in another electronic state, and was 55% higher. A barrier that rests on an extended curve is rough. Searching 61 defects again, with three times the random moves, found a lower state at 7 of their 183 stable charges (4%).", "definitions": "Q is the mass-weighted distance along the straight line from the higher charge's minimum (x = 0) to the lower's (x = 1). A charge's relaxation energy is its energy at the other's structure above its own minimum. Its phonon energy is from the cell's curvature along Q about that minimum, and its Huang–Rhys factor counts the phonons in its relaxation. A barrier on the curves is the least classical energy at which the two states meet, with the carrier at its band's edge. Tunnelling or a crossing off the line can make a real activation energy far lower, and a repulsive centre's field adds to it. Marcus's is (released − λ)²/4λ, for the mean relaxation energy λ, where the two are within twofold. A capture is inverted if it releases more than the final charge's relaxation energy. Light's energies are vertical ones, between the level and that band's edge. They're given where they lie in the gap and both charges keep the carrier on the defect, and don't show that it glows. A width is at half height, for a Gaussian. It takes one vibration along the line for all those in the cell, and so is narrower than they would give wherever soft and stiff ones both take part. A cross-section is for direct capture by many phonons alone, into one final structure, and is the coefficient over √(3kT/m), with the density-of-states mass. It leaves out capture through excited or hydrogen-like states, other vibrations, Auger capture and light, so a real one can be far larger. The carrier is taken to be in its band, though many oxides trap holes by themselves. A host's atom between the sites, with an empty site beside it, has sometimes just swung aside by about 1 Å, with its bonds whole. A small v is a vacancy.", "band_gap_eV": {"HSE06": 6.09, "DD-r²SCAN": 6.88, "HISS": 6.97, "r²SCAN": 4.94}, "level_above_valence_band_eV": {"HSE06": 3.72, "DD-r²SCAN": 4.01, "HISS": 3.9, "r²SCAN": 3.29}, "distance_between_the_minima_u½Å": {"HSE06": 1.89, "DD-r²SCAN": 1.95, "HISS": 1.95, "r²SCAN": 1.71}, "longest_move_of_an_atom_Å": {"HSE06": 0.16, "DD-r²SCAN": 0.17, "HISS": 0.17, "r²SCAN": 0.15}, "part_of_each_relaxation_energy_from_ions_beyond_the_cell_eV": 0.29, "states": [{"charge": 0, "net_spin_μB": 0, "structure_in_HSE06": "One Ti lies on a 7-fold site of Hf, with 7 O at 1.85 to 2.46 Å.", "relaxation_energy_eV": {"HSE06": 1.06, "DD-r²SCAN": 1.1, "HISS": 1.17, "r²SCAN": 0.94}, "phonon_energy_meV": {"HSE06": 45, "DD-r²SCAN": 45, "HISS": 47, "r²SCAN": 45}, "Huang_Rhys_factor": {"HSE06": 21.0, "DD-r²SCAN": 22.0, "HISS": 22.0, "r²SCAN": 18.0}}, {"charge": -1, "net_spin_μB": 1, "structure_in_HSE06": "One Ti lies on a 7-fold site of Hf, with 7 O at 2.03 to 2.39 Å.", "relaxation_energy_eV": {"HSE06": 1.12, "DD-r²SCAN": 1.16, "HISS": 1.24, "r²SCAN": 0.95}, "phonon_energy_meV": {"HSE06": 43, "DD-r²SCAN": 43, "HISS": 44, "r²SCAN": 43}, "Huang_Rhys_factor": {"HSE06": 23.0, "DD-r²SCAN": 24.0, "HISS": 25.0, "r²SCAN": 19.0}}], "electron_capture": {"reaction": "Ti_Hf(0) + e⁻ → Ti_Hf(-1)", "centre": "neutral", "energy_released_eV": {"HSE06": 2.36, "DD-r²SCAN": 2.87, "HISS": 3.06, "r²SCAN": 1.65}, "Marcus's_barrier_eV": {"HSE06": 0.37, "DD-r²SCAN": 0.67, "HISS": 0.72, "r²SCAN": 0.13}, "emitted_light_eV": {"HSE06": 1.25, "DD-r²SCAN": 1.71, "HISS": 1.82, "r²SCAN": 0.7}, "its_width_at_0_K_eV": {"HSE06": 0.58, "DD-r²SCAN": 0.59, "HISS": 0.62, "r²SCAN": 0.53}, "absorbed_light_that_frees_the_carrier_eV": {"HSE06": 3.43, "DD-r²SCAN": 3.97, "HISS": 4.23, "r²SCAN": 2.59}, "doubts_on_the_cross_section": "With the coupling at Ti_Hf(0) instead, HSE06 gives 2.6e-19 cm².", "direct_multiphonon_cross_section_at_300_K_cm²": {"HSE06": 9.2e-18, "DD-r²SCAN": 3.7e-20, "HISS": 2.4e-20, "r²SCAN": 8.2e-16}, "its_range_among_the_hybrids_in_decades": 2.6, "in_HSE06": {"coupling_eV_per_u½Å": 0.048, "coupling_taken_at": "Ti_Hf(-1)", "Sommerfeld_factor_at_300_K": 1.0, "coefficient_at_300_K_cm³_per_s": 7.8e-11, "cross_section_cm²": {"150 K": 4.1e-18, "450 K": 2.7e-17}, "its_activation_energy_near_300_K_eV": 0.06}}, "hole_capture": {"reaction": "Ti_Hf(-1) + h⁺ → Ti_Hf(0)", "centre": "attractive", "energy_released_eV": {"HSE06": 3.72, "DD-r²SCAN": 4.01, "HISS": 3.9, "r²SCAN": 3.29}, "barrier_on_the_curves_eV": {"DD-r²SCAN": "over 2.5"}, "Marcus's_barrier_eV": {"HSE06": 1.59, "DD-r²SCAN": 1.83, "HISS": 1.51, "r²SCAN": 1.45}, "emitted_light_eV": {"HSE06": 2.66, "DD-r²SCAN": 2.91, "HISS": 2.74, "r²SCAN": 2.35}, "its_width_at_0_K_eV": {"HSE06": 0.54, "DD-r²SCAN": 0.55, "HISS": 0.56, "r²SCAN": 0.52}, "absorbed_light_that_frees_the_carrier_eV": {"HSE06": 4.84, "DD-r²SCAN": 5.17, "HISS": 5.15, "r²SCAN": 4.23}, "doubts_on_the_cross_section": "In HSE06 the capture releases over three times its relaxation energy, where one vibration gives far too little, and other routes usually take over. An attractive centre often captures much faster through its hydrogen-like states.", "direct_multiphonon_cross_section_at_300_K_cm²": {"HSE06": "under 1e-24", "DD-r²SCAN": "under 1e-24", "HISS": "under 1e-24", "r²SCAN": "under 1e-24"}, "in_HSE06": {"coupling_eV_per_u½Å": 0.0072, "coupling_taken_at": "Ti_Hf(0)", "Sommerfeld_factor_at_300_K": 10.0}}, "agreement_between_methods": {"the_level_lies": {"in the gap's upper half": "HSE06, DD-r²SCAN, HISS and r²SCAN"}, "the_lower_barrier_on_the_curves_is": {"the electron's": "HSE06, DD-r²SCAN, HISS and r²SCAN"}, "the_electron's_capture_is": {"inverted": "HSE06, DD-r²SCAN, HISS and r²SCAN"}, "the_hole's_capture_is": {"inverted": "HSE06, DD-r²SCAN, HISS and r²SCAN"}, "range_of_λ_among_the_hybrids_as_percent_of_its_mean": 10}, "atoms_in_HSE06": {"orbital_that_takes_the_carrier": "By Löwdin's projections at x = 0.5 and one k-point, which can make like atoms differ, it has 84% on Ti1 (mostly d), and 0% on the half of the atoms that is furthest from the defect.", "bonds_and_near_distances_that_change_most_Å_from_0_to_-1": ["O1–Ti1 1.849 → 2.030", "O2–Ti1 1.965 → 2.101", "Hf2–O1 2.241 → 2.110", "Hf3–O1 2.235 → 2.105", "O4–Ti1 2.057 → 2.179", "Hf1–O4 2.304 → 2.197"], "columns": "atom | place at x = 0, in Å from the defect's middle | move to x = 1, in Å | moments at x = 0 and 1, in μB | Bader charges likewise", "nearest_atoms": ["Ti1 | 0.00 0.00 0.00 | 0.02 -0.06 0.00 | 0.00 0.88 | 2.44 2.11", "O1 | 0.89 1.46 -0.71 | 0.07 0.11 -0.05 | 0.00 0.01 | -1.29 -1.37", "O2 | -0.46 0.90 1.69 | -0.03 0.02 0.11 | 0.00 0.01 | -1.32 -1.36", "O3 | -1.66 0.90 -0.72 | -0.03 0.01 -0.04 | 0.00 0.01 | -1.34 -1.37", "O4 | -0.90 -1.36 -1.25 | -0.11 -0.10 -0.06 | 0.00 0.01 | -1.36 -1.39", "O5 | 1.38 -1.01 1.14 | 0.08 -0.03 0.05 | 0.00 0.01 | -1.37 -1.39", "O6 | -1.19 -1.43 1.23 | 0.02 0.00 -0.01 | 0.00 0.00 | -1.37 -1.39", "O7 | 1.71 -1.12 -1.36 | -0.03 0.02 0.01 | 0.00 0.01 | -1.36 -1.38", "Hf1 | -2.54 -2.42 -0.03 | 0.00 0.01 -0.02 | 0.00 0.00 | 2.78 2.78", "Hf2 | 0.39 2.59 -2.58 | 0.02 -0.02 0.04 | 0.00 0.00 | 2.78 2.78", "Hf3 | 2.70 2.58 -0.02 | -0.04 0.00 -0.02 | 0.00 0.00 | 2.78 2.77"]}, "curves_in_HSE06": {"columns": "x | Q in u½Å | the cell's energy in eV above its own minimum, of Ti_Hf(0) | of Ti_Hf(-1). Brackets mark a point that the curve leaves out, as one charge's electrons are changing their state there or before it, and a dash one that wasn't obtained.", "points": ["-1.52 | -2.87 | 2.634 | –", "-0.79 | -1.50 | 0.625 | 2.743", "-0.41 | -0.78 | 0.158 | 1.676", "0.00 | 0.00 | 0.000 | 0.823", "0.25 | 0.47 | 0.053 | 0.456", "0.50 | 0.95 | 0.204 | 0.200", "0.75 | 1.42 | 0.445 | 0.050", "1.00 | 1.89 | 0.771 | 0.000", "1.42 | 2.69 | 1.492 | 0.136", "1.88 | 3.56 | 2.535 | 0.598", "2.35 | 4.45 | 3.863 | 1.402", "2.84 | 5.37 | 5.542 | 2.608"]}, "host_crystal": {"primitive_cell_Å": ["0.0000 5.0301 0.0000", "0.0000 0.0000 5.0588", "5.2461 0.0000 0.0000"], "supercell_matrix": [[-2, 1, -1], [1, -2, -1], [-1, -2, 1]], "nearest_image_Å": 12.4, "means_over_directions_in_r²SCAN": {"optical_permittivity": 4.71, "static_permittivity": 21.6, "mean_longitudinal_optical_phonon_meV": 81}, "masses_of_one_band_and_valley_in_HSE06": {"electron": {"density_of_states": 1.9, "harmonic_mean": 1.8}, "hole": {"density_of_states": 3.5, "harmonic_mean": 1.9}}}, "run_times": ["HSE06 relaxation and search for lower electronic states in our DFT code, 3 runs (144 atoms): 27 to 44 s each on one H200.", "HSE06 in our DFT code: both charges' relaxations, the points of both curves, and the searches for lower electronic states (144 atoms): 245 s on one H200.", "HSE06 relaxation of the perfect supercell, and band edges in the primitive cell, in our DFT code (144 atoms): 20 s on one H200.", "HSE06 electron–phonon couplings with the band edges in our DFT code (144 atoms): 236 s on one H100.", "DD-r²SCAN in our DFT code: both charges' relaxations, the points of both curves, and the searches for lower electronic states (144 atoms): 319 s on one H200.", "DD-r²SCAN relaxation of the perfect supercell, and band edges in the primitive cell, in our DFT code (144 atoms): 23 s on one H200.", "HISS in our DFT code: both charges' relaxations, the points of both curves, and the searches for lower electronic states (144 atoms): 317 s on one H200.", "HISS relaxation of the perfect supercell, and band edges in the primitive cell, in our DFT code (144 atoms): 46 s on one H200.", "r²SCAN in our DFT code: both charges' relaxations, the points of both curves, and the searches for lower electronic states (144 atoms): 1,306 s on 32 vCPUs (Intel Xeon).", "r²SCAN relaxation of the perfect supercell, and band edges in the primitive cell, in our DFT code (144 atoms): 34 s on 32 vCPUs (AMD EPYC)."]}